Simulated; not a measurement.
{"formula": "La2IrPd", "space_group": "Amm2", "property": "orbital make-up of the electronic states", "method": {"name": "r²SCAN, with Löwdin's projections of the states", "program": "our DFT code", "known_error": "In our tests on 61 crystals, our DFT code and VASP agreed within 0.05 eV on a centre and 1 point on a share nine times in ten, but another choice of orbitals often changes a share by 10 to 60% of itself, and typically moves a centre by 0.1 eV, or by 0.3 for an early metal's d and 0.7 for a metal's p."}, "notes": ["Our DFT code projects the states on free atoms' orbitals, made orthogonal by Löwdin's method, and our own script averages over energy, so counts and shares are approximate.", "A shell's centre is the mean energy of the middle 80% of its filled states, over all its element's atoms, and its marks are the means around their 10% and 90% points. Its count includes its share of the bonds, so a formally empty shell has one too.", "Energies are from the Fermi level, and states are counted down to −12 eV, or −17 for La 5d. A shell may have gaps between its marks, so its centre is a mean and needn't be a level. Weight in a distant band can pull a mark far out, and the centre too.", "Densities of states are of both spins, and are converged to about 5%, except beside narrow peaks and in dips. Those at the Fermi level are averaged over about 0.1 eV, so beside a steep edge they take in its tail.", "The rest of the states lies in shells that aren't named, such as most elements' outer s, or in no orbital, as between the atoms. Most metals' empty p shells aren't projected on, so their neighbours' counts and shares take in part of that weight.", "The d shell of La is wide enough to take in part of the neighbours' states, so its weight in the filled states and at the Fermi level can be too high.", "The f shell of La is empty in the free atom, so its count is mixed in from other states, and its weight in the filled states and at the Fermi level depends much on the projection.", "These states are calculated without spin–orbit coupling, which would split Ir 5d."], "caution": "The crystal's structure or ground state is in some doubt; see the notes after the results.", "structure": {"cell": {"a": 4.445, "b": 3.998, "c": 11.072}, "sites": [["La", "2a", 0, 0, 0], ["La", "2b", 0.5, 0, 0.2742], ["Ir", "2a", 0, 0, 0.7327], ["Pd", "2b", 0.5, 0, 0.5542]], "relaxed_in": "r²SCAN", "starting_structure": "a calculated one from the Open Quantum Materials Database"}, "values": {"filled_shells": {"La 5d": {"electrons_per_atom": 2.1, "centre_eV": -2.46, "lower_mark_eV": -4.2, "upper_mark_eV": -0.5}, "La 4f": {"electrons_per_atom": 0.2, "centre_eV": -2.08, "lower_mark_eV": -3.7, "upper_mark_eV": -0.6}, "Ir 5d": {"electrons_per_atom": 8.1, "centre_eV": -2.21, "lower_mark_eV": -3.6, "upper_mark_eV": -1.4}, "Pd 4d": {"electrons_per_atom": 9.2, "centre_eV": -3.49, "lower_mark_eV": -4.1, "upper_mark_eV": -2.2}}, "states_at_the_fermi_level_per_eV_per_atom": 0.53, "mean_states_per_eV_per_atom_in_ranges_from_the_fermi_level": {"−1.5 to 0 eV": 0.54, "−0.3 to 0 eV": 0.47, "0 to 0.3 eV": 0.66, "0 to 1.5 eV": 0.85}, "shares_at_the_fermi_level_percent": {"La 5d": 60, "Ir 5d": 9, "La 4f": 6, "Pd 4d": 3, "the rest": 22}, "states_at_the_fermi_level_per_eV_per_atom_of_its_element": {"La 5d": 0.64, "La 4f": 0.06, "Ir 5d": 0.19, "Pd 4d": 0.067}}, "ground_state": {"method": "r²SCAN", "program": "our DFT code", "energy_above_hull_meV_per_atom": 23, "magnetic_order": "none"}, "notes_on_the_results": {"notes": ["Within 1.5 eV of the Fermi level the density of states, per eV and atom and averaged over about 0.1 eV, is highest (1.36) at the lower end of that range. Within 1.5 eV of the Fermi level it is lowest (0.075) at −0.80 eV.", "The remaining notes are on the crystal's structure and ground state.", "The crystal lies 23 meV per atom above another structure of this formula, one from OQMD in space group P2_1/m."]}, "run_times": {"this_property": ["Our DFT code, r²SCAN single point with density of states (4 atoms, 800 k-points, 4,860-point k-mesh for the density of states): 30 s on 16 vCPUs (AMD EPYC)."]}}